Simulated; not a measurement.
{"series": "Ions by the loss of X from CrX2, in the gas", "what_changes": "the ligand X", "about": "These values are gathered from the members' own records, and the series may have further members that aren't given here. A pair of members is compared in the methods that have both. The methods disagree on it if two put it in opposite orders, each by more than any stated margin, and it's otherwise too close to tell if one is within that margin. Signs are counted likewise. A percentage is null where the mean size is within the margin. Agreement between methods doesn't show that they're right.", "quantities": [{"quantity": "the threshold at 0 K of dissociative attachment, with the electron on what is lost, in eV", "methods_and_checks": ["A threshold is the least energy that an electron has to bring for the parts at rest, with no barrier or resonance calculated, and a negative one means that the step gives out energy. Single points in PySCF, in a triple-zeta basis with diffuse functions (quadruple zeta for CCSD(T)), on ωB97X-D3(BJ) structures, with a shared spin–orbit shift and, unless the value is vertical, zero-point energy. A member may never have been made. Each ion has the lowest form that any start reached. Other isomers weren't searched for, and may lie lower. Thresholds of attachment aren't checked against measurements."], "members": [{"member": "e⁻ + CrCp2 → CrCp + Cp⁻ (X = Cp)", "ωB97M-V": 2.03, "PBE0-D3(BJ)": 1.98, "r²SCAN-D4": 2.34, "B2GP-PLYP-D3(BJ)": 2.12}, {"member": "e⁻ + CrH2 → CrH + H⁻ (X = H)", "ωB97M-V": 1.38, "PBE0-D3(BJ)": 1.37, "r²SCAN-D4": 1.39, "B2GP-PLYP-D3(BJ)": 1.43, "CCSD(T)": 1.42}, {"member": "e⁻ + CrMe2 → CrMe + CH3⁻ (X = Me)", "ωB97M-V": 2.01, "PBE0-D3(BJ)": 2.01, "r²SCAN-D4": 2.06, "B2GP-PLYP-D3(BJ)": 1.98, "CCSD(T)": 2.04}, {"member": "e⁻ + CrF2 → CrF + F⁻ (X = F)", "ωB97M-V": 1.79, "PBE0-D3(BJ)": 1.75, "r²SCAN-D4": 1.82, "B2GP-PLYP-D3(BJ)": 1.84, "CCSD(T)": 1.94}, {"member": "e⁻ + CrCl2 → CrCl + Cl⁻ (X = Cl)", "ωB97M-V": 0.22, "PBE0-D3(BJ)": 0.23, "r²SCAN-D4": 0.26, "B2GP-PLYP-D3(BJ)": 0.24, "CCSD(T)": 0.4}, {"member": "e⁻ + CrBr2 → CrBr + Br⁻ (X = Br)", "ωB97M-V": -0.14, "PBE0-D3(BJ)": -0.12, "r²SCAN-D4": -0.08, "B2GP-PLYP-D3(BJ)": -0.13, "CCSD(T)": 0.02}, {"member": "e⁻ + CrI2 → CrI + I⁻ (X = I)", "ωB97M-V": -0.6, "PBE0-D3(BJ)": -0.53, "r²SCAN-D4": -0.46, "B2GP-PLYP-D3(BJ)": -0.54, "CCSD(T)": -0.44}, {"member": "e⁻ + Cr(OH)2 → Cr(OH) + OH⁻ (X = OH, hydroxo)", "ωB97M-V": 2.39, "PBE0-D3(BJ)": 2.4, "r²SCAN-D4": 2.43, "B2GP-PLYP-D3(BJ)": 2.45, "CCSD(T)": 2.53}, {"member": "e⁻ + Cr(acac)2 → Cr(acac) + acac⁻ (X = acac, acetylacetonato)", "ωB97M-V": 2.67, "PBE0-D3(BJ)": 2.63, "r²SCAN-D4": 2.71, "B2GP-PLYP-D3(BJ)": 2.71}], "agreement": {"margin": 0.05, "all methods": {"on_each_member's_sign": {"agree": 8, "disagree": 0, "too_close_to_tell": 1}, "on_each_pair's_order": {"agree": 35, "disagree": 0, "too_close_to_tell": 1}}, "PBE0-D3(BJ) against ωB97M-V": {"on_each_member's_sign": {"agree": 9, "disagree": 0}, "on_each_pair's_order": {"agree": 35, "disagree": 0, "too_close_to_tell": 1}, "mean_difference": -0.00333, "mean_absolute_difference_as_percent_of_the_mean_size": 1.9, "mean_absolute_difference_in_changes_between_members_as_percent_of_their_mean_size": 3.1}, "r²SCAN-D4 against ωB97M-V": {"on_each_member's_sign": {"agree": 9, "disagree": 0}, "on_each_pair's_order": {"agree": 35, "disagree": 0, "too_close_to_tell": 1}, "mean_difference": 0.08, "mean_absolute_difference_as_percent_of_the_mean_size": 5.4, "mean_absolute_difference_in_changes_between_members_as_percent_of_their_mean_size": 6.3}, "B2GP-PLYP-D3(BJ) against ωB97M-V": {"on_each_member's_sign": {"agree": 9, "disagree": 0}, "on_each_pair's_order": {"agree": 35, "disagree": 0, "too_close_to_tell": 1}, "mean_difference": 0.0389, "mean_absolute_difference_as_percent_of_the_mean_size": 3.1, "mean_absolute_difference_in_changes_between_members_as_percent_of_their_mean_size": 2.9}, "CCSD(T) against ωB97M-V": {"on_each_member's_sign": {"agree": 6, "disagree": 0, "too_close_to_tell": 1}, "on_each_pair's_order": {"agree": 21, "disagree": 0}, "mean_difference": 0.123, "mean_absolute_difference_as_percent_of_the_mean_size": 10.1, "mean_absolute_difference_in_changes_between_members_as_percent_of_their_mean_size": 4.8}}}, {"quantity": "the threshold at 0 K of dissociative ionisation, in eV", "methods_and_checks": ["A threshold is the least energy that an electron has to bring for the parts at rest, with no barrier or resonance calculated, and a negative one means that the step gives out energy. Single points in PySCF, in a triple-zeta basis with diffuse functions (quadruple zeta for CCSD(T)), on ωB97X-D3(BJ) structures, with a shared spin–orbit shift and, unless the value is vertical, zero-point energy. A member may never have been made. Each ion has the lowest form that any start reached. Other isomers weren't searched for, and may lie lower. The check that follows covers only the members that are marked as within it. On 16 measured thresholds of dissociative ionisation (of halomethanes, three hydrides and three carbonyls), ωB97M-V is off by a mean of 0.25 eV (2.1%), which passes the limit of 3% that was set beforehand, as do its trends."], "members": [{"member": "e⁻ + CrCp2 → CrCp⁺ + Cp + 2 e⁻ (X = Cp)", "ωB97M-V": 10.08, "PBE0-D3(BJ)": 9.96, "r²SCAN-D4": 10.31, "B2GP-PLYP-D3(BJ)": 10.27}, {"member": "e⁻ + CrH2 → CrH⁺ + H + 2 e⁻ (X = H)", "ωB97M-V": 9.67, "PBE0-D3(BJ)": 9.7, "r²SCAN-D4": 9.99, "B2GP-PLYP-D3(BJ)": 9.54, "CCSD(T)": 9.72}, {"member": "e⁻ + CrMe2 → CrMe⁺ + CH3 + 2 e⁻ (X = Me)", "ωB97M-V": 9.22, "PBE0-D3(BJ)": 9.3, "r²SCAN-D4": 9.46, "B2GP-PLYP-D3(BJ)": 9.15, "CCSD(T)": 9.36}, {"member": "e⁻ + CrF2 → CrF⁺ + F + 2 e⁻ (X = F)", "ωB97M-V": 13.11, "PBE0-D3(BJ)": 13.13, "r²SCAN-D4": 13.46, "B2GP-PLYP-D3(BJ)": 13.11, "CCSD(T)": 13.28}, {"member": "e⁻ + CrCl2 → CrCl⁺ + Cl + 2 e⁻ (X = Cl)", "ωB97M-V": 12.01, "PBE0-D3(BJ)": 12.08, "r²SCAN-D4": 12.29, "B2GP-PLYP-D3(BJ)": 12.0, "CCSD(T)": 12.12}, {"member": "e⁻ + CrBr2 → CrBr⁺ + Br + 2 e⁻ (X = Br)", "note": "In r²SCAN-D4, CrBr⁺ slid away from the electronic state that it started in.", "ωB97M-V": 11.25, "PBE0-D3(BJ)": 11.42, "r²SCAN-D4": 11.51, "B2GP-PLYP-D3(BJ)": 11.34, "CCSD(T)": 11.46}, {"member": "e⁻ + CrI2 → CrI⁺ + I + 2 e⁻ (X = I)", "note": "The spin–orbit shift, which is only rough for a transition metal's ions, is 0.43 eV for this value.", "ωB97M-V": 10.29, "PBE0-D3(BJ)": 10.37, "r²SCAN-D4": 10.43, "B2GP-PLYP-D3(BJ)": 10.41, "CCSD(T)": 10.41}, {"member": "e⁻ + Cr(OH)2 → Cr(OH)⁺ + OH + 2 e⁻ (X = OH, hydroxo)", "ωB97M-V": 11.59, "PBE0-D3(BJ)": 11.64, "r²SCAN-D4": 11.88, "B2GP-PLYP-D3(BJ)": 11.65, "CCSD(T)": 11.86}, {"member": "e⁻ + Cr(acac)2 → Cr(acac)⁺ + acac + 2 e⁻ (X = acac, acetylacetonato)", "ωB97M-V": 10.94, "PBE0-D3(BJ)": 10.86, "r²SCAN-D4": 10.92, "B2GP-PLYP-D3(BJ)": 11.11}], "agreement": {"margin": 0.05, "all methods": {"on_each_member's_sign": {"agree": 9, "disagree": 0}, "on_each_pair's_order": {"agree": 36, "disagree": 0}}, "PBE0-D3(BJ) against ωB97M-V": {"on_each_member's_sign": {"agree": 9, "disagree": 0}, "on_each_pair's_order": {"agree": 36, "disagree": 0}, "mean_difference": 0.0333, "mean_absolute_difference_as_percent_of_the_mean_size": 0.7, "mean_absolute_difference_in_changes_between_members_as_percent_of_their_mean_size": 6.8}, "r²SCAN-D4 against ωB97M-V": {"on_each_member's_sign": {"agree": 9, "disagree": 0}, "on_each_pair's_order": {"agree": 36, "disagree": 0}, "mean_difference": 0.232, "mean_absolute_difference_as_percent_of_the_mean_size": 2.2, "mean_absolute_difference_in_changes_between_members_as_percent_of_their_mean_size": 8.2}, "B2GP-PLYP-D3(BJ) against ωB97M-V": {"on_each_member's_sign": {"agree": 9, "disagree": 0}, "on_each_pair's_order": {"agree": 36, "disagree": 0}, "mean_difference": 0.0467, "mean_absolute_difference_as_percent_of_the_mean_size": 0.9, "mean_absolute_difference_in_changes_between_members_as_percent_of_their_mean_size": 8.8}, "CCSD(T) against ωB97M-V": {"on_each_member's_sign": {"agree": 7, "disagree": 0}, "on_each_pair's_order": {"agree": 21, "disagree": 0}, "mean_difference": 0.153, "mean_absolute_difference_as_percent_of_the_mean_size": 1.4, "mean_absolute_difference_in_changes_between_members_as_percent_of_their_mean_size": 5.2}}}, {"quantity": "the threshold at 0 K of dissociative attachment, with the electron on what remains, in eV", "methods_and_checks": ["A threshold is the least energy that an electron has to bring for the parts at rest, with no barrier or resonance calculated, and a negative one means that the step gives out energy. Single points in PySCF, in a triple-zeta basis with diffuse functions (quadruple zeta for CCSD(T)), on ωB97X-D3(BJ) structures, with a shared spin–orbit shift and, unless the value is vertical, zero-point energy. A member may never have been made. Each ion has the lowest form that any start reached. Other isomers weren't searched for, and may lie lower. Thresholds of attachment aren't checked against measurements."], "members": [{"member": "e⁻ + CrCp2 → CrCp⁻ + Cp (X = Cp)", "ωB97M-V": 3.02, "PBE0-D3(BJ)": 2.78, "r²SCAN-D4": 2.92, "B2GP-PLYP-D3(BJ)": 3.09}, {"member": "e⁻ + CrH2 → CrH⁻ + H (X = H)", "note": "The methods disagree on the spin of CrH⁻: the septet is lower in PBE0-D3(BJ) and r²SCAN-D4, by up to 0.05 eV. The relaxed CrH⁻ is taken as the quintet in every method. In ωB97M-V, CrH⁻ is a mixture of spins (⟨S²⟩ is 6.61, against 6.00 for a pure quintet), and no energy is corrected for that.", "ωB97M-V": 1.69, "PBE0-D3(BJ)": 1.59, "r²SCAN-D4": 1.7, "B2GP-PLYP-D3(BJ)": 1.57, "CCSD(T)": 1.65}, {"member": "e⁻ + CrMe2 → CrMe⁻ + CH3 (X = Me)", "note": "In the reference determinant of CCSD(T), CrMe⁻ is a mixture of spins (⟨S²⟩ is 6.49, against 6.00 for a pure quintet), which makes CCSD(T) and B2GP-PLYP-D3(BJ) less sure.", "ωB97M-V": 1.54, "PBE0-D3(BJ)": 1.57, "r²SCAN-D4": 1.56, "B2GP-PLYP-D3(BJ)": 1.51, "CCSD(T)": 1.52}, {"member": "e⁻ + CrF2 → CrF⁻ + F (X = F)", "ωB97M-V": 4.22, "PBE0-D3(BJ)": 4.25, "r²SCAN-D4": 4.44, "B2GP-PLYP-D3(BJ)": 4.32, "CCSD(T)": 4.31}, {"member": "e⁻ + CrCl2 → CrCl⁻ + Cl (X = Cl)", "note": "The quintet of CrCl⁻ lies too close to its septet to be sure of its spin.", "ωB97M-V": 2.77, "PBE0-D3(BJ)": 2.62, "r²SCAN-D4": 2.65, "B2GP-PLYP-D3(BJ)": 2.69, "CCSD(T)": 2.81}, {"member": "e⁻ + CrBr2 → CrBr⁻ + Br (X = Br)", "note": "The quintet of CrBr⁻ lies too close to its septet to be sure of its spin.", "ωB97M-V": 1.94, "PBE0-D3(BJ)": 1.9, "r²SCAN-D4": 1.94, "B2GP-PLYP-D3(BJ)": 1.96, "CCSD(T)": 2.04}, {"member": "e⁻ + CrI2 → CrI⁻ + I (X = I)", "note": "The quintet of CrI⁻ lies too close to its septet to be sure of its spin.", "ωB97M-V": 1.05, "PBE0-D3(BJ)": 1.07, "r²SCAN-D4": 1.09, "B2GP-PLYP-D3(BJ)": 1.1, "CCSD(T)": 1.13}, {"member": "e⁻ + Cr(OH)2 → Cr(OH)⁻ + OH (X = OH, hydroxo)", "ωB97M-V": 3.35, "PBE0-D3(BJ)": 3.4, "r²SCAN-D4": 3.52, "B2GP-PLYP-D3(BJ)": 3.49, "CCSD(T)": 3.51}, {"member": "e⁻ + Cr(acac)2 → Cr(acac)⁻ + acac (X = acac, acetylacetonato)", "ωB97M-V": 4.94, "PBE0-D3(BJ)": 4.75, "r²SCAN-D4": 4.67, "B2GP-PLYP-D3(BJ)": 5.07}], "agreement": {"margin": 0.05, "all methods": {"on_each_member's_sign": {"agree": 9, "disagree": 0}, "on_each_pair's_order": {"agree": 35, "disagree": 0, "too_close_to_tell": 1}}, "PBE0-D3(BJ) against ωB97M-V": {"on_each_member's_sign": {"agree": 9, "disagree": 0}, "on_each_pair's_order": {"agree": 35, "disagree": 0, "too_close_to_tell": 1}, "mean_difference": -0.0656, "mean_absolute_difference_as_percent_of_the_mean_size": 3.5, "mean_absolute_difference_in_changes_between_members_as_percent_of_their_mean_size": 8.2}, "r²SCAN-D4 against ωB97M-V": {"on_each_member's_sign": {"agree": 9, "disagree": 0}, "on_each_pair's_order": {"agree": 36, "disagree": 0}, "mean_difference": -0.00333, "mean_absolute_difference_as_percent_of_the_mean_size": 3.9, "mean_absolute_difference_in_changes_between_members_as_percent_of_their_mean_size": 11.2}, "B2GP-PLYP-D3(BJ) against ωB97M-V": {"on_each_member's_sign": {"agree": 9, "disagree": 0}, "on_each_pair's_order": {"agree": 36, "disagree": 0}, "mean_difference": 0.0311, "mean_absolute_difference_as_percent_of_the_mean_size": 3.0, "mean_absolute_difference_in_changes_between_members_as_percent_of_their_mean_size": 7.1}, "CCSD(T) against ωB97M-V": {"on_each_member's_sign": {"agree": 7, "disagree": 0}, "on_each_pair's_order": {"agree": 21, "disagree": 0}, "mean_difference": 0.0586, "mean_absolute_difference_as_percent_of_the_mean_size": 3.2, "mean_absolute_difference_in_changes_between_members_as_percent_of_their_mean_size": 6.3}}}]}